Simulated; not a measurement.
{"formula": "Pd9PtAu2", "space_group": "P4/mmm", "property": "magnetocrystalline anisotropy and orbital moments", "method": {"name": "r²SCAN with spin–orbit coupling, in the projected form, by second variation, summed by tetrahedra, without the spins' canting", "program": "dft", "known_error": "On 20 ferromagnetic metals in our tests, given their measured structures and orders, it had the measured easy direction for 16 and the anisotropy constant within a factor of two for 10, but another order can reverse its sign. r²SCAN has no unique form for spins that can tilt. On 60 random magnets with small cells, in the DFT code but with smearing, older PAW data and coarser k-meshes, the spin–orbit part in its multicollinear form, which we trust less, differed from the projected form's by a median of 21%, and had the other sign for 6."}, "notes": ["The anisotropy field is 2K/M, the magnetic hardness is √(K/μ₀M²), and the bound on the energy product is for a coercivity as large as that field.", "With so heavy an element, second variation can be a third off a self-consistent result.", "The anisotropy is for 0 K, and includes the dipolar energy. We haven't tested the orbital moments against measurements.", "An element's sites are numbered as they come in the structure.", "The remaining notes are on the crystal's structure and ground state.", "The magnetic orders were compared without spin–orbit coupling, which is strong on Pt, and can change which is lowest."], "caution": "The crystal's structure or ground state is in some doubt; see the notes after the results.", "structure": {"cell": {"a": 3.948, "c": 11.845}, "sites": [["Pd", "1a", 0, 0, 0], ["Pd", "2e", 0, 0.5, 0.5], ["Pd", "2g", 0, 0, 0.3317], ["Pd", "4i", 0, 0.5, 0.1629], ["Pt", "1c", 0.5, 0.5, 0], ["Au", "2h", 0.5, 0.5, 0.3316]], "relaxed_in": "r²SCAN", "starting_structure": "a calculated one from the Alexandria database"}, "values": {"anisotropy_constant_MJ_per_m3": 1.04, "anisotropy_energy_meV_per_magnetic_atom": 0.2, "easy_axis": "c", "direction_is_clear_of_the_k_point_error": true, "anisotropy_field_T": 13, "magnetic_hardness_parameter": 5.6, "bound_on_the_energy_product_kJ_per_m3": 8, "spin_magnetisation_T": 0.2, "orbital_moments_μB": {"spins along c": {"Pd1": -0.009, "Pd2": 0.023, "Pd3": 0.023, "Pd4": 0.029, "Pt": 0.207, "Au": 0.025}, "spins along [110]": {"Pd1": 0.02, "Pd2": 0.023, "Pd3": 0.036, "Pd4": 0.015, "Pt": 0.253, "Au": 0.025}}}, "ground_state": {"method": "r²SCAN", "program": "dft", "energy_above_hull_meV_per_atom": 6, "magnetic_order": "ferromagnetic"}, "notes_on_the_results": {"notes": ["Spin–orbit coupling is added to the collinear state by second variation. In r²SCAN the spin moments within atomic spheres are Pd1 0.35, Pd2 0.24, Pd3 0.26, Pd4 0.37, Pt 0.50, Au 0.03 μB. The magnetic atoms are taken to be those of Pd1, Pd4 and Pt.", "The easy axis is c. Spins at right angles to it, along [110], cost 0.200 meV per magnetic atom more, so K = 1.04 MJ/m³, to within about 0.17 from the k-points and how they are summed.", "In meV per magnetic atom, the energy along [110] less that along c is made of +0.134 from spin–orbit coupling in second variation with smearing, +0.066 from removing the smearing and +0.000 from the dipolar fields between the atoms (without a sample's shape). Half the change in each element's spin–orbit energy is Pd −0.109, Pt +0.282, Au +0.001. That splits what two elements cause together equally between them, and would add up to the first part if second order were exact.", "Orbital moments are means over a site's atoms, projected on orthogonalised (Löwdin) atomic orbitals, in second variation, and positive where parallel to the atom's spin.", "The dipolar part is summed over the spin density of the run without spin–orbit coupling. It leaves out each atom's field on itself, taking an atom to be all the points that lie nearest to it.", "In its projected form, r²SCAN sees the spin density only along the direction that is being tested, so a tilt of the spins away from that direction has no exchange field. Symmetry lets the spins cant when they lie along some of these directions. The projected form leaves out the energy of that canting, which can exceed the whole anisotropy, and reverse its sign.", "The finest k-mesh has 5,400 points. The directions' energies are summed on it by tetrahedra, which have no smearing but converge more slowly with the k-mesh. The density, the spin and orbital moments and the elements' shares have a Gaussian smearing of 0.1 eV. The PAW data and the cutoff, of 627 eV, are the defaults of the DFT code.", "The remaining notes are on the crystal's structure and ground state.", "DFT often gives a metal weak moments that the real one lacks, so this one's may not be real."]}, "run_times": {"this_property": ["r²SCAN single point (12 atoms, 200 k-points, spin-polarised): 22 s on 8 vCPUs (Intel Xeon).", "NumPy and SciPy, dipolar sum over the spin density: 6 s on 8 vCPUs (Intel Xeon).", "r²SCAN single point with force-theorem magnetic anisotropy, continued from the converged state, 2 runs (12 atoms, 200 k-points, spin-polarised): 3.0 min (1,600-point k-mesh for the non-self-consistent bands) and 6.8 min (5,400-point k-mesh for the non-self-consistent bands) on 8 vCPUs (Intel Xeon).", "Together these used 82 vCPU-minutes."]}}